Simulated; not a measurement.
{"formula": "BiCu3S3", "space_group": "P2_12_12_1", "property": "relaxed structure and ground state", "method": {"name": "PBE", "program": "VASP 6.6.1", "in_general": "The crystal is relaxed with density functional theory in VASP, a plane-wave PAW code, using PBE, a GGA functional, with spin. DFT starts from a learned potential's guess (PET-MAD or PET-OMat) where that lies near the starting structure, and from the starting structure too where the guess goes far. A few collinear magnetic orders are tried wherever a moment survives, and the relaxation keeps the starting symmetry unless such an order lowers it. All this is at 0 K, for perfectly ordered crystals, without zero-point energy, spin–orbit coupling, a Hubbard U or long-range dispersion forces. VASP gives the energies, forces and stresses, and our own optimiser moves the atoms and the cell, with the stress corrected for the finite cutoff.", "caveats": ["Spin–orbit coupling, which is left out, may narrow or close this gap. In our tests on 266 insulators with bismuth, pooled over methods from PBE and r²SCAN to hybrids and G₀W₀, it took 0.45 eV off the gap in the median, and up to 1.7."]}, "values": {"volume_Å3_per_atom": 19.82, "density_g_per_cm3": 5.93, "formation_energy_eV_per_atom": -0.211, "band_gap_eV": 0.63, "least_direct_gap_eV": 0.63, "magnetic_order": "none"}, "structure": {"cell": {"a": 6.899, "b": 7.733, "c": 10.402}, "sites": [["Bi", "4a", 0.1409, 0.1889, 0.2621], ["Cu", "4a", 0.0301, 0.5533, 0.5491], ["Cu", "4a", 0.0879, 0.2138, 0.6004], ["Cu", "4a", 0.1553, 0.3456, 0.9059], ["S", "4a", 0.0667, 0.8081, 0.4296], ["S", "4a", 0.0904, 0.8272, 0.0675], ["S", "4a", 0.0977, 0.5583, 0.761]], "relaxed_in": "PBE", "starting_structure": "a measured one from the Crystallography Open Database", "before_relaxation": {"space_group": "P2_12_12_1", "cell": {"a": 6.716, "b": 7.723, "c": 10.395}, "sites": [["Bi", "4a", 0.1286, 0.1972, 0.256], ["Cu", "4a", 0.0263, 0.5573, 0.5356], ["Cu", "4a", 0.0784, 0.1904, 0.6047], ["Cu", "4a", 0.1376, 0.3518, 0.9017], ["S", "4a", 0.0862, 0.8214, 0.4305], ["S", "4a", 0.0922, 0.8177, 0.0633], ["S", "4a", 0.1092, 0.5542, 0.7462]]}}, "measured": ["Measured at an unlisted temperature: a = 6.716 Å, b = 7.723 Å and c = 10.395 Å (Kocman and Nuffield, Acta Crystallographica B, 1973; COD 9007578). The relaxed volume is 2.9% larger. In the measured cell, the relaxed fractional coordinates put every atom within 0.20 Å of its measured place."], "notes_on_the_results": {"notes": ["Relaxed BiCu₃S₃: space group P2_12_12_1, 28 atoms in the primitive cell, 19.82 Å³ per atom, 5.93 g/cm³", "Neighbours: Bi has 3 S (1 at 2.61, 1 at 2.62 and 1 at 2.66 Å) [BiS₃ trigonal pyramid]. Cu1 has 3 S (1 at 2.25, 1 at 2.28 and 1 at 2.34 Å) and 3 Cu (1 at 2.64, 1 at 2.71 and 1 at 2.75 Å). Cu2 has 4 S (2 at 2.27, 1 at 2.31 and 1 at 3.14 Å) and 1 Cu at 2.71 Å [CuS₄, with angles of 95 to 125°; 1 more S at 3.61 Å]. Cu3 has 3 S (2 at 2.27 and 1 at 2.31 Å) and 2 Cu at 2.64 and 2.75 Å [CuS₃, flat, with angles of 114, 118 and 127°]. S1 and S2 have 3 Cu at 2.27 to 2.34 Å and 1 Bi at 2.61 to 2.62 Å. S3 has 4 Cu (1 at 2.25, 2 at 2.27 and 1 at 3.14 Å) and 1 Bi at 2.66 Å. The shortest Bi–Cu distance is 3.48 Å.", "DFT ends in this structure both from the starting structure and from a learned potential's guess.", "Formation energy: −0.211 eV per atom, from rhombohedral Bi (space group R-3m), fcc Cu (space group Fm-3m) and orthorhombic S₈ (space group Fddd).", "Magnetism: no moments survive from a start with parallel spins.", "Band gap (PBE): 0.63 eV, direct, at Γ. Spin–orbit coupling, which is left out, may narrow or close this gap. In our tests on 266 insulators with bismuth, pooled over methods from PBE and r²SCAN to hybrids and G₀W₀, it took 0.45 eV off the gap in the median, and up to 1.7."]}, "run_times": {"this_calculation": ["The learned potential PET-MAD, first guess at the structure, which DFT may not use (28 atoms): 15 s on 4 vCPUs (Intel Xeon).", "VASP, PBE single point, 5 runs (28 atoms): from 2.0 min (12 k-points, spin-polarised, light settings) to 4.4 min (64 k-points) on 32 vCPUs, summing to 15 min.", "The learned potential PET-OMat, finite-difference Hessian to precondition DFT's relaxation, 2 runs (28 atoms): 16 to 17 s each on 4 vCPUs (AMD EPYC).", "VASP, PBE relaxation, 2 runs (28 atoms): 7.5 min (24 k-points, 4 steps) and 11 min (12 k-points, 10 steps) on 32 vCPUs.", "VASP, PBE single point with band energies (28 atoms, 36 k-points, bands at 109 k-points): 12 min on 32 vCPUs (AMD EPYC).", "Together these used 25 vCPU-hours."]}}